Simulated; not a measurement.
{"formula": "MgV8O20", "space_group": "Pm", "property": "orbital make-up of the electronic states", "method": {"name": "r²SCAN+U+rVV10 (U = 1 eV on V), with Löwdin's projections of the states", "program": "our DFT code", "known_error": "In our tests on eleven compounds of Cr to Ni, VASP's U, which acts on other orbitals than our DFT code's, gave the d states 1 to 9 points more of the valence edge, in one made the lowest empty state another band's, and moved the d states' centre up by up to 0.4 eV and the anion's p down by up to 0.6 in the five where those were compared, while another choice of orbitals often changes a share by 10 to 60% of itself."}, "notes": ["Our DFT code projects the states on free atoms' orbitals, made orthogonal by Löwdin's method, and our own script averages over energy, so counts and shares are approximate.", "A shell's centre is the mean energy of the middle 80% of its filled states, over all its element's atoms, and its marks are the means around their 10% and 90% points. Its count includes its share of the bonds, so a formally empty shell has one too.", "What a shell has below the lowest energy that is counted, as in the 2s bands of N, O and F, is left out, so its count can be short.", "Energies are from the Fermi level, and states are counted down to −12 eV. A shell may have gaps between its marks, so its centre is a mean and needn't be a level. Weight in a distant band can pull a mark far out, and the centre too.", "The U lowers the filled states of the shell that it acts on and raises the empty ones, so these figures depend on its size.", "Densities of states are of both spins, and are converged to about 5%, except beside narrow peaks and in dips. Those at the Fermi level are averaged over about 0.1 eV, so beside a steep edge they take in its tail.", "The rest of the states lies in shells that aren't named, such as most elements' outer s, or in no orbital, as between the atoms. Most metals' empty p shells aren't projected on, so their neighbours' counts and shares take in part of that weight.", "The remaining notes are on the crystal's structure and ground state.", "r²SCAN+U+rVV10 can choose the wrong magnetic order, or give one to a crystal that really has none.", "A U can give moments to a compound with one d electron that really has none, as it does the metal SrVO₃, and VO₂, whose ions really pair."], "caution": "The crystal's structure or ground state is in some doubt; see the notes after the results.", "values": {"filled_shells": {"V 3d": {"electrons_per_atom": 2.9, "centre_eV": -4.95, "lower_mark_eV": -6.6, "upper_mark_eV": -2.2}, "O 2p": {"electrons_per_atom": 4.7, "centre_eV": -4.32, "lower_mark_eV": -6.4, "upper_mark_eV": -2.6}}, "states_at_the_fermi_level_per_eV_per_atom": 0.089, "mean_states_per_eV_per_atom_in_ranges_from_the_fermi_level": {"−1.5 to 0 eV": 0.046, "−0.3 to 0 eV": 0.14, "0 to 0.3 eV": 0.068, "0 to 1.5 eV": 0.24}, "shares_at_the_fermi_level_percent": {"V 3d": 85, "O 2p": 13, "the rest": 2}, "states_at_the_fermi_level_per_eV_per_atom_of_its_element": {"V 3d": 0.27, "O 2p": 0.017}}, "structure": {"cell": {"a": 9.811, "b": 3.564, "c": 10.162, "beta": 89.81}, "sites": [["Mg", "1a", -0.0003, 0, 0.0032], ["V", "1a", 0.0807, 0, 0.3972], ["V", "1a", 0.272, 0, 0.7559], ["V", "1a", 0.5815, 0, 0.6663], ["V", "1a", 0.7776, 0, 0.2873], ["V", "1b", 0.0189, 0.5, 0.7592], ["V", "1b", 0.2131, 0.5, 0.1915], ["V", "1b", 0.5223, 0.5, 0.2603], ["V", "1b", 0.7178, 0.5, 0.8741], ["O", "1a", 0.0733, 0, 0.8171], ["O", "1a", 0.1445, 0, 0.5403], ["O", "1a", 0.2166, 0, 0.2552], ["O", "1a", 0.3526, 0, 0.8894], ["O", "1a", 0.4058, 0, 0.6348], ["O", "1a", 0.5857, 0, 0.2395], ["O", "1a", 0.6537, 0, 0.5278], ["O", "1a", 0.716, 0, 0.8148], ["O", "1a", 0.872, 0, 0.1551], ["O", "1a", 0.9005, 0, 0.4138], ["O", "1b", 0.0867, 0.5, 0.3418], ["O", "1b", 0.1113, 0.5, 0.0584], ["O", "1b", 0.2198, 0.5, 0.7297], ["O", "1b", 0.3925, 0.5, 0.1448], ["O", "1b", 0.441, 0.5, 0.3945], ["O", "1b", 0.5867, 0.5, 0.7277], ["O", "1b", 0.6436, 0.5, 0.0118], ["O", "1b", 0.7287, 0.5, 0.3062], ["O", "1b", 0.8964, 0.5, 0.9117], ["O", "1b", 0.9158, 0.5, 0.6401]], "relaxed_in": "r²SCAN+U+rVV10 (U = 1 eV on V)", "starting_structure": "a calculated one from the Materials Project"}, "ground_state": {"method": "r²SCAN+U+rVV10", "program": "our DFT code", "energy_above_hull_meV_per_atom": 48, "magnetic_order": "ferromagnetic", "kind_of_order_is_decided_in_this_method": false}, "notes_on_the_results": {"notes": ["Within 1.5 eV of the Fermi level the density of states, per eV and atom and averaged over about 0.1 eV, is highest (0.64) at the upper end of that range. Unaveraged, it is under 0.002, as in a gap or a very light band, from about −2.12 to −0.62 eV.", "The remaining notes are on the crystal's structure and ground state.", "The magnetic order is undecided, since the lowest states are too close to rank with confidence.", "The electrons with a U may settle in several states, and this is the lowest that a search found in this cell.", "The ground state's Fermi level lies about 0.6 eV above a gap of about 1.5 eV, with 2 electrons between them for every 29 atoms.", "The crystal comes out as a metal with its U, which suits insulators: a U favours moments, and an order of charges or orbitals that would open a gap can be missed."]}, "run_times": {"this_property": ["Our DFT code, r²SCAN+U+rVV10 single point with density of states (29 atoms, 160 k-points, 882-point k-mesh for the density of states, spin-polarised): 7.2 min on 16 vCPUs (AMD EPYC)."]}}